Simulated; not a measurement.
{"formula": "RuV2Te6", "space_group": "C2/c", "property": "Bader charges", "method": {"name": "r²SCAN+rVV10, with Bader's analysis of the density", "program": "our DFT code", "known_error": "In our tests on over 100 crystals, our DFT code's and VASP's mean charges of an element differed by 0.01 e in the median, and by about 0.3 e at most, in perchlorates, where our DFT code's match a calculation with all the electrons."}, "notes": ["Sites are numbered by element in the order of the structure's list, and are given only where an element's atoms differ by 0.05 e or more.", "A Bader charge is not an oxidation state: in a salt it's usually smaller, and in an alloy it also counts how the atoms share the space.", "Our own script averages the atoms' charges, and gives any maximum of the density on a bond between two like atoms of a non-metal or metalloid to those atoms.", "Electrons between the atoms, as in an electride, count as an atom's unless the density has a maximum there.", "The values leave out spin–orbit coupling.", "The remaining notes are on the crystal's structure and ground state.", "r²SCAN+rVV10 can give a metal moments that are too large, or that the real one lacks, and can choose the wrong order."], "structure": {"cell": {"a": 11.689, "b": 13.682, "c": 6.474, "beta": 95.46}, "sites": [["Ru", "4e", 0, 0.044, 0.25], ["V", "8f", 0.2466, 0.0018, 0.2045], ["Te", "8f", 0.0879, 0.426, 0.0168], ["Te", "8f", 0.1041, 0.1124, 0.9334], ["Te", "8f", 0.1832, 0.149, 0.4335]], "relaxed_in": "r²SCAN+rVV10", "starting_structure": "a calculated one from the Alexandria database"}, "values": {"mean_charges_e": {"Ru": -0.13, "V": 1.1, "Te": -0.35}, "charges_of_unlike_sites_e": {"Te1": -0.39, "Te2": -0.22, "Te3": -0.43}, "mean_basin_volumes_Å3": {"Ru": 17.4, "V": 11.7, "Te": 36.1}}, "ground_state": {"method": "r²SCAN+rVV10", "program": "our DFT code", "energy_above_hull_meV_per_atom": 206, "magnetic_order": "antiferromagnetic"}, "run_times": {"this_property": ["Our DFT code, r²SCAN+rVV10 single point with Bader charges (36 atoms, 96 k-points, spin-polarised): 9.3 min on 16 vCPUs (AMD EPYC)."]}}